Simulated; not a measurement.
{"material": "PbHf₀.₂₅Ti₀.₇₅O₃/PbZr₀.₂₅Ti₀.₇₅O₃ on PrScO₃(001)", "family": "junctions of perovskite oxides", "design": {"substrate": "PrScO3", "face": "001", "first": "PbHf0.25Ti0.75O3", "second": "PbZr0.25Ti0.75O3"}, "junction": "PbHf₀.₂₅Ti₀.₇₅O₃/PbZr₀.₂₅Ti₀.₇₅O₃ on PrScO₃(001)", "structure": "perovskite", "substrate": "PrScO₃", "face": "(001)", "method": {"program": "dft", "version": "0.2.0 for most permittivities and relaxations of superlattices", "settings": "PAW at 520 eV. Each layer is relaxed in r²SCAN as a strained bulk crystal. Its band edges are those of a dielectric-dependent hybrid, which is PBE0 with its share of exact exchange set once to the inverse of the layer's electronic permittivity in r²SCAN. r²SCAN adds the shifts from a finer k-mesh and from spin–orbit coupling. The potentials at the atoms of an r²SCAN superlattice line up the two layers, whose middles are held while the interfaces relax, and the barriers are the mean of its two interfaces'."}, "check_against_measurements": {"summary": "The barrier for holes was compared with five measured junctions (Schafranek et al., 2011; Treske et al., 2015; Baniecki et al., 2017; Kim et al., 2019; Hoffmann et al., 2026), which are too few for a verdict. Two of the five are photoemission values that their authors think 0.3 and 0.4 eV too small, and two more junctions were left out since laboratories disagree. Its mean error was 0.58 eV in a value, more than the measured values' mean size of 0.34 eV, and 0.43 eV in a change between two junctions, which beats predicting no change (0.73 eV) only through one of the five. Two barriers calculated as 1.1 eV were measured as 0.16 and 0.30 eV, and one calculated as −0.54 eV as 0.15 eV. HSE06, which hadn't been chosen beforehand, did better on the same five, with 0.37 eV in a value and 0.16 eV in a change. The barrier for electrons did worse than predicting no change, with a mean error of 1.2 eV on six junctions, whose values were derived from valence offsets and gaps, or from tunnelling fits that their authors call underestimates (Kim et al., 2017 and 2019; Cho et al., 2021). Alloys and the gaps are unchecked.", "properties": {"barrier for holes": {"bar": "missed, with too few cases, an error in a change of 0.43 eV, against a bar of 0.35 and 0.73 for predicting no change, and an error in a value of 0.58 eV, against a bar of 0.17", "least_change_taken_as_resolved": "0.75 eV"}}, "failed": {"barrier for electrons": "an error in a change of 0.83 eV, against a bar of 0.13 and 0.27 for predicting no change"}}, "warnings": "An alloy is one small ordered cell, the interfaces are undoped, and the atoms don't vibrate. Whether a layer could be grown, or would relax its strain, separate or take another structure, is untested. Each bulk layer keeps a centre of inversion, so a ferroelectric is calculated unpolarised. The superlattice's free planes can polarise. In five junctions with a titanate, barring their moves in the plane changed the r²SCAN line-up by up to 0.05 eV. Relaxed in the DFT code's r²SCAN, eleven alloys' lattice constants lay from 0.1% below to 0.8% above the interpolated ones, so an alloy's strains can be out by that much. Two B cations in equal amounts are in rock-salt order, whose gap may be far from a random alloy's. The layers share an AO plane at one interface and a BO₂ plane at the other, and the barriers are the mean of the two. Those planes leave no charge even where the cations' valences differ, so any electron gas is left out.", "definitions": "The barrier for electrons is the second layer's conduction edge less the first's, and that for holes is the first's valence edge less the second's. Of the four methods, the last is the result, and the only one that the check against measurements speaks of. The substrate only sets the lattice in the plane. Strain is positive under tension, against a lattice that in an alloy is interpolated linearly between calculated ones.", "barriers_from_the_first_layer_into_the_second_eV": {"r²SCAN": {"electrons": -0.002, "holes": 0.002}, "HSE06": {"electrons": -0.004, "holes": 0.006}, "dielectric-dependent hybrid": {"electrons": -0.006, "holes": 0.008}, "that hybrid with spin–orbit coupling": {"electrons": -0.006, "holes": 0.008}}, "calculated_alignment": "between straddling and staggered, as one barrier is under 0.1 eV", "layers": [{"material": "PbHf₀.₂₅Ti₀.₇₅O₃", "is_an_ordered_model_of_an_alloy": true, "strains_along_the_cell_vectors_in_the_plane_percent": [1.44, 1.44], "principal_strains_in_the_plane_percent": [1.44, 1.44], "strain_along_the_growth_percent": -1.16, "mean_bonds_A": {"Hf–O": 2.076, "Ti–O": 1.99}, "mean_B_O_B_angles_degrees": {"in the plane": 169.1, "across the plane": 166.2}, "electronic_permittivity_r2scan": 7.07, "share_of_exact_exchange": 0.141, "orbitals_of_the_edges_r2scan": {"valence": {"O 2p": 0.751, "Pb 6s": 0.245}, "conduction": {"Ti 3d": 0.993}}, "gap_eV": {"r²SCAN": 1.783, "HSE06": 2.632, "dielectric-dependent hybrid": 2.508, "that hybrid with spin–orbit coupling": 2.483}, "structure_before_relaxing_A": {"symbols": ["O", "O", "O", "O", "O", "O", "O", "O", "O", "O", "O", "O", "Hf", "Ti", "Ti", "Ti", "Pb", "Pb", "Pb", "Pb"], "cell": [[5.708, 0.0, 0.0], [0.0, 5.708, 0.0], [0.0, 0.0, 7.889058]], "positions": [[1.2843, 1.5697, -0.197246], [4.1383, 1.2843, 0.197246], [1.5697, 4.4237, -0.197246], [4.4237, 4.1383, 0.197246], [0.285372, 0.0, 1.972264], [2.568628, 2.854, 1.972264], [1.2843, 1.5697, 4.141775], [4.1383, 1.2843, 3.747283], [1.5697, 4.4237, 4.141775], [4.4237, 4.1383, 3.747283], [-0.285372, 0.0, 5.916793], [3.139372, 2.854, 5.916793], [0.0, 0.0, 0.0], [2.854, 2.854, 0.0], [0.0, 0.0, 3.944529], [2.854, 2.854, 3.944529], [2.854, 0.0, 1.972264], [0.0, 2.854, 1.972264], [2.854, 0.0, 5.916793], [0.0, 2.854, 5.916793]]}, "structure_after_relaxing_A": {"symbols": ["O", "O", "O", "O", "O", "O", "O", "O", "O", "O", "O", "O", "Hf", "Ti", "Ti", "Ti", "Pb", "Pb", "Pb", "Pb"], "cell": [[5.708, 0.0, 0.0], [0.0, 5.708, 0.0], [-0.017792, -0.000602, 7.865057]], "positions": [[1.448725, 1.46871, 7.664659], [4.235269, 1.463061, 0.199302], [1.454939, 4.244337, 7.665754], [4.241483, 4.238688, 0.200398], [0.243741, 0.000445, 2.041146], [2.621856, 2.85325, 1.991031], [1.418293, 1.428937, 4.116384], [4.271398, 1.428502, 3.749582], [1.418809, 4.278897, 4.115474], [4.271915, 4.278462, 3.748673], [5.446467, -0.001047, 5.823911], [3.068352, 2.854148, 5.874026], [-0.0, -0.0, 0.0], [2.854, 2.854, 0.0], [-0.008896, -0.000301, 3.932528], [2.845104, 2.853699, 3.932528], [2.88171, -0.00026, 2.017343], [-0.078006, 2.853888, 2.020234], [2.808498, -0.000342, 5.847714], [0.060214, 2.85351, 5.844823]]}}, {"material": "PbZr₀.₂₅Ti₀.₇₅O₃", "is_an_ordered_model_of_an_alloy": true, "strains_along_the_cell_vectors_in_the_plane_percent": [1.3, 1.3], "principal_strains_in_the_plane_percent": [1.3, 1.3], "strain_along_the_growth_percent": -1.05, "mean_bonds_A": {"Zr–O": 2.088, "Ti–O": 1.99}, "mean_B_O_B_angles_degrees": {"in the plane": 168.5, "across the plane": 165.5}, "electronic_permittivity_r2scan": 7.11, "share_of_exact_exchange": 0.141, "orbitals_of_the_edges_r2scan": {"valence": {"O 2p": 0.753, "Pb 6s": 0.242}, "conduction": {"Ti 3d": 0.992}}, "gap_eV": {"r²SCAN": 1.782, "HSE06": 2.634, "dielectric-dependent hybrid": 2.51, "that hybrid with spin–orbit coupling": 2.485}, "structure_before_relaxing_A": {"symbols": ["O", "O", "O", "O", "O", "O", "O", "O", "O", "O", "O", "O", "Zr", "Ti", "Ti", "Ti", "Pb", "Pb", "Pb", "Pb"], "cell": [[5.708, 0.0, 0.0], [0.0, 5.708, 0.0], [0.0, 0.0, 7.907693]], "positions": [[1.2843, 1.5697, -0.197695], [4.1383, 1.2843, 0.197695], [1.5697, 4.4237, -0.197695], [4.4237, 4.1383, 0.197695], [0.285397, 0.0, 1.976923], [2.568603, 2.854, 1.976923], [1.2843, 1.5697, 4.151541], [4.1383, 1.2843, 3.756152], [1.5697, 4.4237, 4.151541], [4.4237, 4.1383, 3.756152], [-0.285397, 0.0, 5.93077], [3.139397, 2.854, 5.93077], [0.0, 0.0, 0.0], [2.854, 2.854, 0.0], [0.0, 0.0, 3.953847], [2.854, 2.854, 3.953847], [2.854, 0.0, 1.976923], [0.0, 2.854, 1.976923], [2.854, 0.0, 5.93077], [0.0, 2.854, 5.93077]]}, "structure_after_relaxing_A": {"symbols": ["O", "O", "O", "O", "O", "O", "O", "O", "O", "O", "O", "O", "Zr", "Ti", "Ti", "Ti", "Pb", "Pb", "Pb", "Pb"], "cell": [[5.708, 0.0, 0.0], [0.0, 5.708, 0.0], [-0.0222, -0.000495, 7.885245]], "positions": [[1.453723, 1.472627, 7.672628], [4.230405, 1.4714, 0.21341], [1.455394, 4.236105, 7.671835], [4.232077, 4.234878, 0.212617], [0.255054, -0.000751, 2.054871], [2.608917, 2.854511, 2.000765], [1.415378, 1.429103, 4.134214], [4.269486, 1.428252, 3.750213], [1.416313, 4.279253, 4.135032], [4.270422, 4.278402, 3.751031], [5.430745, 0.000256, 5.830374], [3.076882, 2.852994, 5.88448], [-0.0, -0.0, -0.0], [2.854, 2.854, 0.0], [-0.0111, -0.000248, 3.942623], [2.8429, 2.853752, 3.942623], [2.883115, -0.000353, 2.026373], [-0.081752, 2.853956, 2.031108], [2.802685, -0.000142, 5.858872], [0.059551, 2.853549, 5.854137]]}}], "superlattice": {"thicknesses_A": {"PbHf₀.₂₅Ti₀.₇₅O₃": 21.6, "PbZr₀.₂₅Ti₀.₇₅O₃": 25.6}, "atoms_held": [1, 3, 6, 8, 11, 14, 17, 20, 23, 26, 29, 31, 34, 36, 39, 42, 45, 48, 51, 53, 56, 59, 63, 66, 70, 73, 76, 79, 82, 85, 89, 92, 95, 98, 102, 105, 108, 111, 115, 118], "structure_before_relaxing_A": {"symbols": ["O", "O", "O", "O", "O", "O", "O", "O", "O", "O", "O", "O", "O", "O", "O", "O", "O", "O", "O", "O", "O", "O", "O", "O", "O", "O", "O", "O", "O", "O", "O", "O", "O", "Hf", "Hf", "Hf", "Ti", "Ti", "Ti", "Ti", "Ti", "Ti", "Ti", "Ti", "Pb", "Pb", "Pb", "Pb", "Pb", "Pb", "Pb", "Pb", "Pb", "Pb", "Pb", "O", "O", "O", "O", "O", "O", "O", "O", "O", "O", "O", "O", "O", "O", "O", "O", "O", "O", "O", "O", "O", "O", "O", "O", "O", "O", "O", "O", "O", "O", "O", "O", "O", "O", "O", "O", "O", "O", "O", "Zr", "Zr", "Zr", "Ti", "Ti", "Ti", "Ti", "Ti", "Ti", "Ti", "Ti", "Ti", "Ti", "Pb", "Pb", "Pb", "Pb", "Pb", "Pb", "Pb", "Pb", "Pb", "Pb", "Pb", "Pb", "Pb"], "cell": [[5.708, 0.0, 0.0], [0.0, 5.708, 0.0], [-0.121078, -0.003264, 47.255953]], "positions": [[1.345439, 1.466048, 47.055555], [1.448725, 1.46871, 7.664659], [1.430933, 1.468108, 15.529716], [4.217477, 1.462459, 8.064359], [4.199685, 1.461857, 15.929416], [1.351653, 4.241675, 47.05665], [1.454939, 4.244337, 7.665754], [1.437147, 4.243735, 15.530811], [4.223691, 4.238086, 8.065455], [4.205899, 4.237484, 15.930512], [0.243741, 0.000445, 2.041146], [0.225949, -0.000157, 9.906203], [0.208157, -0.000759, 17.77126], [2.621856, 2.85325, 1.991031], [2.604064, 2.852648, 9.856088], [2.586272, 2.852046, 17.721145], [1.418293, 1.428937, 4.116384], [1.400501, 1.428335, 11.981441], [1.382709, 1.427733, 19.846498], [4.271398, 1.428502, 3.749582], [4.253606, 1.4279, 11.614639], [4.235814, 1.427298, 19.479696], [1.418809, 4.278897, 4.115474], [1.401017, 4.278295, 11.980531], [1.383225, 4.277693, 19.845588], [4.271915, 4.278462, 3.748673], [4.254123, 4.27786, 11.61373], [4.236331, 4.277258, 19.478787], [5.446467, 5.706953, 5.823911], [5.428675, 5.706351, 13.688968], [3.068352, 2.854148, 5.874026], [3.05056, 2.853546, 13.739083], [3.032768, 2.852944, 21.60414], [0.0, -0.0, 0.0], [-0.017792, 5.707398, 7.865057], [-0.035584, 5.706796, 15.730114], [2.836208, 2.853398, 7.865057], [2.818416, 2.852796, 15.730114], [-0.008896, 5.707699, 3.932528], [-0.026688, 5.707097, 11.797585], [-0.04448, 5.706495, 19.662642], [2.845104, 2.853699, 3.932528], [2.827312, 2.853097, 11.797585], [2.80952, 2.852495, 19.662642], [2.88171, 5.70774, 2.017343], [2.863918, 5.707138, 9.8824], [2.846126, 5.706536, 17.747457], [5.629994, 2.853888, 2.020234], [5.612202, 2.853286, 9.885291], [5.59441, 2.852684, 17.750348], [2.808498, -0.000342, 5.847714], [2.790706, -0.000944, 13.712771], [0.060214, 2.85351, 5.844823], [0.042422, 2.852908, 13.70988], [0.02463, 2.852306, 21.574937], [1.421445, 1.471343, 23.387601], [1.399245, 1.470848, 31.272846], [1.377045, 1.470353, 39.158091], [4.175927, 1.469621, 23.813628], [4.153727, 1.469126, 31.698873], [4.131527, 1.468631, 39.584118], [4.230405, 1.4714, 0.21341], [1.423116, 4.234821, 23.386808], [1.400916, 4.234326, 31.272053], [1.378716, 4.233831, 39.157298], [4.177599, 4.233099, 23.812835], [4.155399, 4.232604, 31.69808], [4.133199, 4.232109, 39.583325], [4.232077, 4.234878, 0.212617], [0.200576, 5.70547, 25.655089], [0.178376, 5.704975, 33.540334], [0.156176, 5.70448, 41.425579], [2.554439, 2.852732, 25.600983], [2.532239, 2.852237, 33.486228], [2.510039, 2.851742, 41.371473], [1.3609, 1.427324, 27.734432], [1.3387, 1.426829, 35.619677], [1.3165, 1.426334, 43.504922], [4.215008, 1.426473, 27.350431], [4.192808, 1.425978, 35.235676], [4.170608, 1.425483, 43.120921], [1.361835, 4.277474, 27.73525], [1.339635, 4.276979, 35.620495], [1.317435, 4.276484, 43.50574], [4.215944, 4.276623, 27.351249], [4.193744, 4.276128, 35.236494], [4.171544, 4.275633, 43.121739], [5.398467, -0.001028, 21.545347], [5.376267, -0.001523, 29.430592], [5.354067, -0.002018, 37.315837], [5.331867, -0.002513, 45.201082], [3.022404, 2.851215, 29.484698], [3.000204, 2.85072, 37.369943], [2.978004, 2.850225, 45.255188], [-0.054478, 5.706221, 23.600218], [-0.076678, 5.705726, 31.485463], [-0.098878, 5.705231, 39.370708], [2.799522, 2.852221, 23.600218], [2.777322, 2.851726, 31.485463], [2.755122, 2.851231, 39.370708], [2.854, 2.854, -0.0], [-0.065578, 5.705973, 27.542841], [-0.087778, 5.705478, 35.428086], [-0.109978, 5.704983, 43.313331], [2.788422, 2.851973, 27.542841], [2.766222, 2.851478, 35.428086], [2.744022, 2.850983, 43.313331], [2.828637, 5.705868, 25.626591], [2.806437, 5.705373, 33.511836], [2.784237, 5.704878, 41.397081], [5.57177, 2.852177, 25.631326], [5.54957, 2.851682, 33.516571], [5.52737, 2.851187, 41.401816], [2.770407, -0.001426, 21.573845], [2.748207, -0.001921, 29.45909], [2.726007, -0.002416, 37.344335], [2.703807, -0.002911, 45.22958], [0.005073, 2.85177, 29.454355], [-0.017127, 2.851275, 37.3396], [-0.039327, 2.85078, 45.224845]]}, "structure_after_relaxing_A": {"symbols": ["O", "O", "O", "O", "O", "O", "O", "O", "O", "O", "O", "O", "O", "O", "O", "O", "O", "O", "O", "O", "O", "O", "O", "O", "O", "O", "O", "O", "O", "O", "O", "O", "O", "Hf", "Hf", "Hf", "Ti", "Ti", "Ti", "Ti", "Ti", "Ti", "Ti", "Ti", "Pb", "Pb", "Pb", "Pb", "Pb", "Pb", "Pb", "Pb", "Pb", "Pb", "Pb", "O", "O", "O", "O", "O", "O", "O", "O", "O", "O", "O", "O", "O", "O", "O", "O", "O", "O", "O", "O", "O", "O", "O", "O", "O", "O", "O", "O", "O", "O", "O", "O", "O", "O", "O", "O", "O", "O", "O", "Zr", "Zr", "Zr", "Ti", "Ti", "Ti", "Ti", "Ti", "Ti", "Ti", "Ti", "Ti", "Ti", "Pb", "Pb", "Pb", "Pb", "Pb", "Pb", "Pb", "Pb", "Pb", "Pb", "Pb", "Pb", "Pb"], "cell": [[5.708, 0.0, 0.0], [0.0, 5.708, 0.0], [-0.121078, -0.003264, 47.255953]], "positions": [[1.348404, 1.464447, 47.051548], [1.448725, 1.46871, 7.664659], [1.433826, 1.464655, 15.528888], [4.217477, 1.462459, 8.064359], [4.202507, 1.464695, 15.929549], [1.349287, 4.238623, 47.051868], [1.454939, 4.244337, 7.665754], [1.433392, 4.239843, 15.529736], [4.223691, 4.238086, 8.065455], [4.202173, 4.240478, 15.930468], [0.242592, 0.000823, 2.03834], [0.225949, -0.000157, 9.906203], [0.211171, -0.002503, 17.768678], [2.623184, 2.854273, 1.988045], [2.604064, 2.852648, 9.856088], [2.585759, 2.849905, 17.720797], [1.419242, 1.428977, 4.113581], [1.400501, 1.428335, 11.981441], [1.385344, 1.423724, 19.850037], [4.272912, 1.429603, 3.747391], [4.253606, 1.4279, 11.614639], [4.236259, 1.42681, 19.474055], [1.419638, 4.27943, 4.113097], [1.401017, 4.278295, 11.980531], [1.383244, 4.277219, 19.849244], [4.27266, 4.278848, 3.746907], [4.254123, 4.27786, 11.61373], [4.239455, 4.273107, 19.473315], [5.448365, 5.707416, 5.822766], [5.428675, 5.706351, 13.688968], [3.06866, 2.854067, 5.872737], [3.05056, 2.853546, 13.739083], [3.042044, 2.850563, 21.603746], [0.003347, 3.3e-05, -0.003922], [-0.017792, 5.707398, 7.865057], [-0.035589, 5.706164, 15.729062], [2.836208, 2.853398, 7.865057], [2.817448, 2.852358, 15.731042], [-0.006772, 5.708103, 3.930739], [-0.026688, 5.707097, 11.797585], [-0.040373, 5.701361, 19.659529], [2.847167, 2.854205, 3.929547], [2.827312, 2.853097, 11.797585], [2.817741, 2.847766, 19.664649], [2.885299, 5.707391, 2.014874], [2.863918, 5.707138, 9.8824], [2.845763, 5.707561, 17.744469], [5.63412, 2.853477, 2.018546], [5.612202, 2.853286, 9.885291], [5.593127, 2.852317, 17.747017], [2.807894, -0.000108, 5.846122], [2.790706, -0.000944, 13.712771], [0.059802, 2.853554, 5.843985], [0.042422, 2.852908, 13.70988], [0.026994, 2.853812, 21.570673], [1.428161, 1.462367, 23.390402], [1.399245, 1.470848, 31.272846], [1.37799, 1.469525, 39.159681], [4.182478, 1.479007, 23.815595], [4.153727, 1.469126, 31.698873], [4.132212, 1.469566, 39.583939], [4.238404, 1.465858, 0.195664], [1.411498, 4.225775, 23.390121], [1.400916, 4.234326, 31.272053], [1.378204, 4.233387, 39.159198], [4.165818, 4.243408, 23.81507], [4.155399, 4.232604, 31.69808], [4.132326, 4.23308, 39.583456], [4.238821, 4.242451, 0.195725], [0.198365, 5.711291, 25.655954], [0.178376, 5.704975, 33.540334], [0.150611, 5.705097, 41.429404], [2.552129, 2.855716, 25.602459], [2.532239, 2.852237, 33.486228], [2.511816, 2.851349, 41.373159], [1.358486, 1.430492, 27.735866], [1.3387, 1.426829, 35.619677], [1.315342, 1.427147, 43.503336], [4.215781, 1.429637, 27.35191], [4.192808, 1.425978, 35.235676], [4.168745, 1.425103, 43.128772], [1.362044, 4.279761, 27.735911], [1.339635, 4.276979, 35.620495], [1.315236, 4.275365, 43.503531], [4.213124, 4.280178, 27.352096], [4.193744, 4.276128, 35.236494], [4.169027, 4.277408, 43.128983], [5.400666, -0.006267, 21.546582], [5.375992, 0.001261, 29.43125], [5.354067, -0.002018, 37.315837], [5.341236, -0.002639, 45.211146], [3.021696, 2.853711, 29.485722], [3.000204, 2.85072, 37.369943], [2.966293, 2.85105, 45.258885], [-0.057027, 5.706789, 23.601548], [-0.076678, 5.705726, 31.485463], [-0.098617, 5.705296, 39.372573], [2.797236, 2.852666, 23.604238], [2.777322, 2.851726, 31.485463], [2.755705, 2.851328, 39.370034], [2.858142, 2.85408, -0.006054], [-0.06775, 5.712529, 27.543644], [-0.087778, 5.705478, 35.428086], [-0.111368, 5.704655, 43.318857], [2.786981, 2.857808, 27.544457], [2.766222, 2.851478, 35.428086], [2.73782, 2.850828, 43.312579], [2.827952, 5.704872, 25.627527], [2.806437, 5.705373, 33.511836], [2.784886, 5.705706, 41.401817], [5.572432, 2.851316, 25.63195], [5.54957, 2.851682, 33.516571], [5.525471, 2.851405, 41.406053], [2.76757, -0.00101, 21.574753], [2.747351, -0.002269, 29.459405], [2.726007, -0.002416, 37.344335], [2.709513, -0.003096, 45.235131], [0.00512, 2.851917, 29.455852], [-0.017127, 2.851275, 37.3396], [-0.038887, 2.850567, 45.233667]]}}, "run_times": ["r²SCAN relaxation of a strained layer in the DFT code, 4 runs (20 atoms): 63 to 255 s each on 16 vCPUs (Intel Xeon).", "r²SCAN bands and permittivity of a strained layer in the DFT code, 2 runs (20 atoms): 170 to 202 s each on 16 vCPUs (AMD EPYC, Intel Xeon).", "r²SCAN, HSE06, dielectric-dependent hybrid and spin–orbit levels of a strained layer in the DFT code, 2 runs (20 atoms): 344 to 370 s each on 16 vCPUs (Intel Xeon).", "r²SCAN relaxation of the superlattice (120 atoms): 244 s on 16 vCPUs (AMD EPYC)."]}